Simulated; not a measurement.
{"formula": "AgAlTe2", "space_group": "I-42d", "property": "a calculation that gave no result", "of": "the paramagnet's gap, local moments and mass enhancement, from its d electrons' repulsion", "method": {"name": "DFT+DMFT, starting from the crystal as relaxed in r²SCAN+rVV10", "program": "Quantum ESPRESSO 7.5", "settings": {"double_counting": "fixed", "kelvin": 600, "anion_u": true}, "in_general": "Dynamical mean-field theory solves open d shells' density–density repulsion by quantum Monte Carlo, without magnetic order, spin–orbit coupling or correlations between atoms. It starts from DFT, with a fixed U lowering anions' p levels. U is from linear response (±0.5 eV), and J 70% of the atom's. Gaps are mostly within 1 eV of measurement (Fe₂O₃'s is nearly doubled), γ within about threefold. Some Mott insulators stay metallic. Its bands are r²SCAN's, or PBEsol's if that loop fails, lets a d count run away or loses a high spin. In our tests its gaps on r²SCAN's and PBEsol's bands differed by up to about 0.8 eV, either way. On r²SCAN's its γ was lower in 9 of 10 metals, typically by 15%, and so further below measurement in 8. On r²SCAN's bands over a third of the high-spin oxides of Mn, Fe and Co didn't settle, and so got no values. On PBEsol's, the fluoride MnF₂'s gap is 2 to 4 eV too narrow. Quantum ESPRESSO gives the bands and U. TRIQS gives the orbitals and lattice sums, and w2dynamics the Monte Carlo, which TRIQS repeats. Our own scripts run the loop, fit the self-energy, and derive gaps, masses and γ."}, "notes": ["Its times may leave out other runs that it had begun."], "structure": {"cell": {"a": 6.344, "c": 12.019}, "sites": [["Ag", "4a", 0, 0, 0], ["Al", "4b", 0, 0, 0.5], ["Te", "8d", 0.2706, 0.25, 0.125]], "relaxed_in": "r²SCAN+rVV10", "starting_structure": "a measured one from the Crystallography Open Database"}, "notes_on_the_results": {"notes": ["In PBEsol without spin, the d shell of Ag has under 0.25 states in the nearest 1.5 eV of the filled bands or of the empty ones. That is this method's cut-off, so it finds no open shell to correlate."]}, "run_times": {"this_calculation": ["Quantum ESPRESSO, PBEsol ground state with its orbital projections (8 atoms): 11 s on 16 vCPUs (AMD EPYC)."]}}